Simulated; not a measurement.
{"formula": "Sr2PdAlO6", "space_group": "I4/m", "property": "optical response and colour of a metal", "method": {"name": "r²SCAN", "program": "dft", "known_error": "In our tests on 21 metals, its reflectance near 633 nm missed the measured one by 4 percentage points in the median, but by 19 to 28 in copper, TiN and AuAl₂, and in an earlier test by 38 in VN."}, "notes": ["The spectrum is that of independent particles, without local fields or spin–orbit coupling. The free electrons' damping isn't calculated, but taken as 0.1 eV. The transitions between bands are smeared by 0.1 eV, and their lifetimes, which would smooth peaks and dips, are left out.", "A reflectance is a flat surface's at normal incidence, and the colour is that of its mirror reflection in daylight. They and ε are means over polarisations. The film is free-standing and has that mean ε, and the sunlight is AM1.5G. The sphere is far smaller than the wavelength, and a value for a range is a mean over photon energy.", "These are the figures of the magnetic order that is given, and can change much with that order. The plasma energy and colour can be far off if the moments are false.", "The lowest plasmon is taken as the first energy at which ε₁ rises through zero with an ε₂ under 2, or under 5 if that zero is sharp. The strongest peak of energy loss can lie far higher.", "The remaining notes are on the crystal's structure and ground state.", "Without a U, r²SCAN can turn an insulating oxide or halide with moments into a metal.", "r²SCAN can give a metal moments that are too large, or that the real one lacks, and can choose the wrong order."], "caution": "The crystal's structure or ground state is in some doubt; see the notes after the results.", "values": {"unscreened_plasma_energy_of_free_electrons_eV": 1.92, "least_unscreened_plasma_energy_over_polarisations_eV": 1.83, "polarisation_of_plasmon_and_onset": "along c", "lowest_plasmon_eV": 0.92, "interband_onset_eV": null, "width_of_clear_window_above_plasmon_eV": 0.0, "reflectance_percent": {"450 nm": 28, "550 nm": 25, "633 nm": 20, "650 nm": 19}, "permittivity_at_633_nm": {"ε1": 6.5, "ε2": 1.3}, "interband_ε2": {"0.5 eV": 1.8, "0.75 eV": 1.4, "1 eV": 1.3, "1.25 eV": 0.91, "1.5 eV": 0.9, "2 eV": 1.3, "3 eV": 6.6, "5 eV": 4.7}, "colour_CIELAB": {"L*": 56, "a*": -4, "b*": -7, "C*": 8}, "sunlight_absorbed_by_an_opaque_piece_percent": 77, "daylight_through_a_10_nm_film_percent": 69, "width_of_hyperbolic_range_eV": 0.0, "absorption_of_a_small_sphere_in_water_um2_per_um3": {"400 to 700 nm": 8.6, "700 to 1350 nm": 3.5}, "mean_interband_ε2_from_800_to_2500_nm": 1.2}, "structure": {"cell": {"a": 5.438, "c": 7.762}, "sites": [["Sr", "4d", 0, 0.5, 0.25], ["Pd", "2a", 0, 0, 0], ["Al", "2b", 0, 0, 0.5], ["O", "4e", 0, 0, 0.2544], ["O", "8h", 0.2311, 0.2797, 0]], "relaxed_in": "r²SCAN", "starting_structure": "a calculated one from the Alexandria database"}, "ground_state": {"method": "r²SCAN", "program": "dft", "energy_above_hull_meV_per_atom": 65, "magnetic_order": "ferromagnetic"}, "notes_on_the_results": {"notes": ["The free electrons' plasma energy is 1.92 eV (1.8 across c and 2.1 along c). The plasmon is given for light polarised along c, where the crystal conducts best. With the transitions between bands, the lowest plasmon lies at 0.92 eV, where that polarisation's ε₁ rises through zero and ε₂, with the free electrons' part, is 1.7. By axis, the lowest plasmons are: none under 8 eV (a zero at 0.81 eV is too damped) across c and 0.92 eV along c.", "Up to 8 eV, the mean ε₂ of the transitions between bands has local peaks of 7.3 at 3.2 eV and 5.3 at 4.8 eV. For light polarised along c, the ε₂ of the transitions between bands is already over 1 at 0.3 eV, the lowest energy that is looked at, so no onset is given. But it falls under 1 higher up. Counting only energies below 5 eV, it stays there longest from 1.16 eV, and that stretch ends at 2.09 eV. It is over 1 at the plasmon, so no clear window, in which it would stay under 1, opens there.", "Between 0.5 and 5 eV, a small sphere of it in water absorbs with its most prominent peak at 3.77 eV, where its cross-section for each volume is 46 μm² per μm³ and ε is 0.71 + 3.7i for the polarisation that absorbs most. The sphere's plasmon needs ε₁ near −3.5 and a small ε₂.", "From 0.82 eV to 0.92 eV, ε₁ is negative for one polarisation and positive for another. But to count as hyperbolic it has to be larger in size than ε₂ in both, and no such range is 0.05 eV wide. Within that stretch it comes nearest at 0.87 eV, where ε is 0.75 + 2.0i across c and −0.78 + 1.9i along c.", "The remaining notes are on the crystal's structure and ground state.", "The Pd ions lie on a symmetry axis and, by a rough count from the net moment, may have their d level partly filled. Uniform strains that split it led to no clearly lower state, but no run started from a Jahn–Teller distortion that alternates from ion to ion. So r²SCAN could have missed a gap that needs such a distortion, or an order of the orbitals or charges."]}, "run_times": {"this_property": ["r²SCAN single point with independent-particle optics (10 atoms, 1,024 k-points, 92 bands, k·p interpolation between the k-points, spin-polarised): 56 s on 16 vCPUs (Intel Xeon)."]}}